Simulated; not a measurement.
{"formula": "ZnSO4·7H2O", "space_group": "P2_12_12_1", "property": "the elastic constants, and the bulk, shear and Young's moduli, in HSE06+D3", "method": {"name": "small strains in HSE06, starting from the crystal as relaxed in HSE06+D3", "program": "dft", "run_in": "HSE06+D3", "as_run": ["The DFT code strained the relaxed crystal in HSE06+D3. Its stresses are corrected for a coarse k-mesh by runs of r²SCAN+rVV10."], "in_general": "The crystal is relaxed in HSE06, with D3 dispersion if its ground state is in HSE06+D3 or has layers, chains or molecules, and strained slightly along each independent direction, in its magnetic order. Each cell's atoms are relaxed on a coarse k-mesh, and r²SCAN's change of stress on a fine one corrects for that, except in magnetic, correlated or nearly gapless insulators. The moduli are Hill's means at 0 K. The DFT code relaxes the crystal and each strained cell's atoms, and gives the stresses. Our own scripts combine them and fit the constants."}, "notes": ["The DFT code strained the relaxed crystal in HSE06+D3. Its stresses are corrected for a coarse k-mesh by runs of r²SCAN+rVV10."], "values": {"bulk_modulus_in_HSE06+D3_in_GPa": 29, "shear_modulus_in_HSE06+D3_in_GPa": 13, "Young's_modulus_in_HSE06+D3_in_GPa": 33}, "structure": {"cell": {"a": 6.673, "b": 11.798, "c": 11.937}, "sites": [["Zn", "4a", 0.0393, 0.0826, 0.3944], ["H", "4a", -0.0134, 0.5166, 0.3673], ["H", "4a", 0.017, 0.8963, 0.5262], ["H", "4a", 0.0269, 0.6374, 0.8884], ["H", "4a", 0.0478, 0.5664, 0.4829], ["H", "4a", 0.1016, 0.2684, 0.2758], ["H", "4a", 0.132, 0.7665, 0.1991], ["H", "4a", 0.0936, 0.9044, -0.0033], ["H", "4a", 0.2269, 0.5832, 0.9391], ["H", "4a", 0.1656, 0.7792, 0.9657], ["H", "4a", 0.1985, 0.8797, 0.4454], ["H", "4a", 0.187, 0.4208, 0.7259], ["H", "4a", 0.1973, 0.9195, 0.7226], ["H", "4a", 0.2419, 0.5441, 0.6826], ["H", "4a", 0.2558, 0.9537, 0.2456], ["S", "4a", 0.0028, 0.2211, 0.8233], ["O", "4a", -0.0009, 0.2431, 0.3288], ["O", "4a", 0.0153, 0.3464, 0.8243], ["O", "4a", 0.0628, 0.5, 0.4351], ["O", "4a", 0.0709, 0.1752, 0.9307], ["O", "4a", 0.0703, 0.9194, 0.4541], ["O", "4a", 0.11, 0.6314, 0.9553], ["O", "4a", 0.1326, 0.177, 0.7313], ["O", "4a", 0.2044, 0.6853, 0.6984], ["O", "4a", 0.1933, 0.029, 0.2431], ["O", "4a", 0.1925, 0.8596, 0.9553], ["O", "4a", 0.2374, 0.5372, 0.1701]], "relaxed_in": "HSE06+D3", "starting_structure": "a measured one from the Crystallography Open Database"}, "notes_on_the_results": {"notes": ["Elastic constants in GPa (atoms relaxed under strains of about 1%, x along a and y in the plane of a and b): C₁₁ = 42.0, C₁₂ = 22.9, C₁₃ = 22.4, C₂₂ = 46.8, C₂₃ = 21.4, C₃₃ = 38.1, C₄₄ = 12.8, C₅₅ = 11.8, C₆₆ = 20.3.", "A polycrystal, by Hill's mean: bulk modulus 28.8 GPa, shear modulus 12.5 GPa, Young's modulus 32.8 GPa, Poisson's ratio 0.31.", "Held at HSE06+D3's lattice and not its own, and with its atoms relaxed, r²SCAN+rVV10 gives a bulk modulus of 27.4 GPa and a shear modulus of 11.2 GPa."]}, "run_times": {"this_calculation": ["r²SCAN+rVV10 relaxation in a fixed cell for the elastic constants, 7 runs (108 atoms, 24 k-points): from 81 s to 8.3 min (both of those: 6 steps) on 16 vCPUs, summing to 20 min.", "HSE06+D3 relaxation in a fixed cell for the elastic constants, 6 runs (108 atoms, 2 k-points): from 16 s (3 steps) to 2.4 min (4 steps) on 16 vCPUs, summing to 5.1 min.", "r²SCAN+rVV10 single point for the elastic constants, 6 runs (108 atoms, 2 k-points): 14 to 15 s each on 4 vCPUs (AMD EPYC), summing to 86 s.", "r²SCAN+rVV10 single point for the elastic constants, 6 runs (108 atoms, 24 k-points): 24 s to 2.2 min each on 16 vCPUs, summing to 5.2 min.", "Together these used 8.1 vCPU-hours."]}}